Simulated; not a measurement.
{"material": "amorphous Ge₂₉As₂₂Sb₁₉Te₃₀", "nominal_atomic_percent": {"As": 22.0, "Ge": 29.0, "Sb": 19.0, "Te": 30.0}, "how_its_cells_were_made": "A learned potential (a NEP) cooled 6 melts of about 99 atoms (starting temperature 1200 K) at 0.7 K/ps, under 0.3 GPa, and another, PET-MAD, annealed them. VASP, in r²SCAN+rVV10 without spin, then relaxed each glass's atoms and volume at 0 K. The melts were cooled under a load, which was chosen to bring six trial glasses near their measured densities. So fast a quench leaves more disorder than a real glass has, and the composition may really crystallise or unmix.", "cell": "Number 6 of 6. One cell's values scatter about the glass's.", "atoms_in_the_cell": {"As": 22, "Ge": 29, "Sb": 18, "Te": 30}, "structure": {"method": "A learned potential's quench, last relaxed in r²SCAN+rVV10 by our DFT code.", "cubic_cell_side_angstrom": 14.33, "positions_angstrom": {"As": [[0.17, 0.76, 4.89], [6.22, 12.6, 11.34], [13.51, 9.72, 10.64], [7.56, 0.52, 0.25], [12.58, 5.5, 12.01], [6.08, 10.23, 9.24], [2.63, 8.03, 9.44], [12.42, 10.84, 7.96], [10.87, 8.83, 4.65], [2.9, 11.94, 9.66], [8.96, 13.84, 10.75], [0.46, 13.67, 6.82], [8.86, 4.97, 13.43], [1.61, 6.98, 7.42], [12.97, 5.71, 3.05], [13.18, 3.24, 11.26], [8.13, 4.16, 5.87], [4.52, 10.75, 11.1], [8.95, 5.55, 3.11], [13.09, 2.7, 5.76], [10.01, 12.23, 12.37], [0.94, 2.94, 12.61]], "Ge": [[2.22, 2.08, 5.17], [3.95, 10.1, 5.73], [14.19, 10.08, 12.96], [6.98, 0.15, 2.65], [0.85, 4.0, 5.77], [7.34, 10.39, 0.26], [4.09, 4.1, 7.39], [7.87, 11.04, 12.32], [6.38, 10.54, 5.08], [1.88, 13.28, 11.49], [14.29, 1.09, 8.6], [12.56, 12.74, 6.38], [3.1, 2.31, 2.83], [1.29, 10.08, 9.24], [5.74, 12.29, 3.26], [5.65, 13.73, 13.46], [0.26, 3.99, 0.43], [12.41, 3.37, 3.52], [10.03, 3.3, 2.72], [11.29, 7.8, 0.75], [10.93, 13.35, 9.44], [12.8, 5.81, 0.24], [7.67, 3.32, 8.15], [11.86, 9.73, 2.44], [6.98, 7.97, 0.49], [12.63, 8.98, 6.43], [9.1, 6.66, 0.89], [10.98, 6.42, 4.31], [3.98, 1.62, 6.91]], "Sb": [[9.01, 1.95, 11.75], [0.2, 12.18, 2.34], [3.79, 12.65, 6.73], [10.11, 6.29, 11.32], [11.66, 1.59, 12.86], [10.13, 13.37, 0.46], [10.59, 5.03, 6.63], [1.59, 4.47, 8.34], [10.91, 3.74, 0.24], [1.08, 6.12, 4.16], [3.62, 1.07, 12.76], [6.98, 6.6, 6.5], [6.22, 14.18, 6.22], [7.68, 8.78, 10.86], [0.23, 7.13, 11.11], [7.01, 3.13, 0.85], [7.59, 8.32, 4.07], [4.7, 8.5, 7.8]], "Te": [[13.65, 1.9, 1.73], [2.0, 11.41, 13.43], [9.96, 3.35, 9.48], [4.48, 5.51, 5.21], [4.86, 3.69, 13.51], [8.26, 12.08, 5.98], [5.71, 2.44, 3.4], [2.58, 0.47, 0.99], [5.8, 4.82, 9.28], [5.03, 11.6, 0.76], [0.79, 10.13, 6.51], [10.76, 0.19, 7.13], [2.38, 4.85, 11.65], [10.88, 8.75, 12.68], [2.42, 4.81, 1.86], [9.69, 7.42, 7.85], [9.23, 0.96, 3.76], [3.36, 13.2, 3.96], [0.75, 7.74, 13.89], [5.33, 7.69, 2.47], [2.63, 1.34, 9.22], [6.86, 0.89, 8.75], [13.62, 13.72, 10.68], [13.34, 6.87, 7.88], [12.82, 12.03, 0.01], [0.27, 9.41, 2.73], [10.04, 10.89, 9.06], [8.93, 11.35, 2.07], [5.77, 7.45, 12.56], [12.08, 12.57, 3.79]]}}, "density": {"method": "The volume that VASP's r²SCAN+rVV10 gave after the learned potential's quench.", "known_error": "It was about 4% under the measured density in 32 chalcogenide glasses and films.", "g_per_cm3": 5.52}, "thermal_conductivity": {"method": "Calculated by the harmonic theory of Allen and Feldman, in r²SCAN+rVV10 without spin, by our plane-wave PAW DFT code. That relaxed the cell's atoms again at its volume, to 0.003 eV/Å, and found its force constants by perturbation theory, at 300 eV and Γ. They were interpolated to 4×4×4 wavevectors. The long-ranged forces of the Born charges are left out in this cell, where the filled and empty levels at that k-point, which may be a defect's, lie within 0.5 eV, and the levels there are smeared by 0.05 eV. A mode's diffusivity sums its couplings to the others by the heat flux, and we gave that sum's delta function a Gaussian's standard deviation of 0.36 meV, which is four spacings of the lower half of the modes. The modes have Bose–Einstein statistics, and the structure is frozen at every temperature. Anharmonicity, the long free paths of sound waves, any electrons' heat and a film's interfaces are left out.", "known_error": "It usually reads low, and it failed its check on changes. For about 35 chalcogenide glasses and films at room temperature, it gave a median of about 0.75 of the measured value, and 0.6 to 1.15 for eight in ten. Most bulk selenides read about 0.7, as did Ge₂Sb₂Te₅, the best-measured film, while one laboratory's films and two Te-rich glasses mostly read high. It followed the changes among bulk Ge–Ga–Se glasses, but among like tellurides it did worse than assuming none. Other temperatures are unchecked, and many such glasses soften or crystallise below 600 K.", "cautions": ["Some of these results are doubtful; see the notes after them."], "at_300_k_w_per_m_k": 0.162, "along_x_y_and_z_at_300_k_w_per_m_k": [0.167, 0.155, 0.165], "by_temperature_w_per_m_k": {"100 K": 0.15, "150 K": 0.157, "200 K": 0.16, "250 K": 0.161, "300 K": 0.162, "400 K": 0.163, "500 K": 0.163, "600 K": 0.164}, "notes_on_the_results": {"cautions": ["In this cell, some interpolated modes away from Γ are imaginary, and are left out."]}}, "run_times": ["r²SCAN+rVV10 relaxation, perturbation theory and Allen–Feldman sums in our DFT code (99 atoms): 1,036 s on 16 vCPUs (AMD EPYC)."]}